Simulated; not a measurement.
{"formula": "La2O3", "space_group": "P-3m1", "property": "a dopant's or impurity's charge states, levels and formation energy", "of": {"defect": "interstitial Pt"}, "series": ["Guests between the atoms in La2O3 (P-3m1)", "Pt between the atoms in different crystals"], "results": {"r²SCAN": {"method": {"name": "r²SCAN supercell at one k-point, searched from several starting structures in PBEsol, corrected for its size, and set against HSE06's band edges, with the energies of the states that are stable or nearly so from a larger supercell of 120 atoms", "program": "VASP 6.6.1 for the supercells and the alignment of the band edges, and our DFT code for the host's permittivities, gap in HSE06 and competing phases, with our own scripts for the search, the relaxations and the size correction", "known_error": "As it's run here, against 10 measured levels of interstitials (all in Si or Ge), this method was 0.08 eV off on average, or 7% of the gap (18% at worst), where guessing mid-gap is 27% off. Any that it didn't find in the gap (2) count as at its edge. That passed our mark. As it's run here, against 33 measured levels of 4d and 5d metals on a site (21 in Si or Ge), this method was 0.18 eV off on average, or 14% of the gap (35% at worst), and mostly too high, where guessing mid-gap is 26% off. Any that it didn't find in the gap (5) count as at its edge. That passed our mark. The tests of the method as it's run here weren't blind: the calculation, and our rules for which values count, were refined after results on those cases had been seen, though nothing was fitted to them. Formation energies were checked only for 8 interstitial 3d metals in Si, and were 0.43 eV (16%) from measured ones on average, and mostly too low.", "formation_energies": "They are VASP's, all lowered by 0.03 eV, which is our DFT code's difference from it on single points at a charge of 0, each with its own elements. That is because VASP's PAW files here are lighter. At a charge of +4 the shifted energy still lies about 0.16 eV above our DFT code's."}, "values": {"host_band_gap_in_HSE06_eV": 5.28, "stable_charges": null, "transition_levels": [{"charges": "+4/+2", "above_valence_band_eV": 1.64, "below_conduction_band_eV": 3.65}, {"charges": "+2/0", "above_valence_band_eV": 2.37, "below_conduction_band_eV": 2.91}, {"charges": "0/-2", "above_valence_band_eV": null, "below_conduction_band_eV": null}], "formation_energy_with_fermi_level_at_valence_band_top_eV": {"+4": -4.12, "+3": -2.36, "+2": -0.85, "+1": 2.07, "0": 3.89, "-1": 8.31, "-2": null}, "formation_energy_with_fermi_level_in_mid_gap_eV": 3.89, "growth_for_these_energies": {"favours_the_defect": "most", "chemical_potentials_from_elements_at_0_K_eV": {"Pt": 0.0}, "in_equilibrium_with": ["elemental Pt"]}, "capture_of_a_carrier": {"charge_before": 4, "captures": "electron", "zero_phonon_line_eV": 3.53, "relaxation_energy_eV": 1.63, "mean_phonon_energy_meV": 55, "huang_rhys_factor": 29.9, "classical_barrier_to_nonradiative_capture_eV": 0.55, "emission_peak_if_radiative_eV": 1.89, "emission_width_at_300_K_eV": 0.79}}, "bader_charges": {"method": "Bader's partition of r²SCAN's density in our DFT code, on VASP's structures and spins, in units of e. They are usually much smaller than formal charges.", "by_the_cell's_charge": {"+4": {"guest": 1.35, "nearest_neighbours": [{"element": "O", "count": 6, "mean_charge": -1.17, "in_the_perfect_crystal": -1.37}]}, "+2": {"guest": 0.72, "nearest_neighbours": [{"element": "O", "count": 4, "mean_charge": -1.22, "in_the_perfect_crystal": -1.39}]}, "0": {"guest": -0.12, "nearest_neighbours": [{"element": "O", "count": 2, "mean_charge": -1.25, "in_the_perfect_crystal": -1.37}]}, "−2": {"guest": -0.96, "nearest_neighbours": [{"element": "La", "count": 4, "mean_charge": 1.96, "in_the_perfect_crystal": 2.09}, {"element": "O", "count": 6, "mean_charge": -1.35, "in_the_perfect_crystal": -1.37}]}}}, "second_code": {"method": "Our DFT code repeated the stable states in r²SCAN as single points on VASP's structures and spins, with its own PAW files and its own energies of the elements. It then searched each for a lower electronic state, with the spin free and the atoms held. The structures, the band edges, any change in a larger supercell and any hydrogen-like estimate are taken from the first calculation, so those aren't checked.", "levels_above_valence_band": {"(+4/+2)": {"VASP_eV": 1.64, "dft_eV": 1.69, "difference_as_percent_of_the_gap": 0.9}, "(+2/0)": {"VASP_eV": 2.37, "dft_eV": 2.4, "difference_as_percent_of_the_gap": 0.6}}, "formation_energy_from_the_elements_in_mid_gap": {"VASP_eV": 3.92, "dft_eV": 3.89, "difference_as_percent": -0.8}, "search_by_charge": {"+4": "It found no state more than 0.05 eV lower.", "+2": "It found no state more than 0.05 eV lower.", "0": "It found no state more than 0.05 eV lower.", "−2": "It found no state more than 0.05 eV lower."}}, "g0w0": {"method": "Our DFT code ran G₀W₀ from r²SCAN, without spin–orbit coupling, on the host's own cell, with a k-mesh of 5×5×4, and on the defect's closed shells, with the supercell's 60 sites and one k-point. A closed shell's quasiparticle gives the level with the atoms held, and our own code corrects that for the cell's size, taking its charge as a point. VASP's energy of the relaxation that follows is added where an electron leaves, and subtracted where one arrives. A level that takes several electrons at once is the mean of its steps. These levels weren't converged in the cell's size or checked against measurements, and a d or f level can depend strongly on the functional from which G₀W₀ starts.", "host's_gap_eV": 5.56, "levels": {"(+4/+2)": {"r²SCAN's_level_as_percent_of_HSE06's_gap": 31, "G₀W₀'s_level_above_its_valence_band_eV": 1.49, "as_percent_of_its_gap": 27, "steps": [{"from_charge": 4, "to_charge": 3, "G₀W₀'s_level_with_the_atoms_held_eV": 3.29, "r²SCAN's_relaxation_energy_eV": 1.63, "change_in_a_larger_supercell_eV": 0.06}, {"from_charge": 2, "to_charge": 3, "G₀W₀'s_level_with_the_atoms_held_eV": -0.03, "r²SCAN's_relaxation_energy_eV": 1.21, "change_in_a_larger_supercell_eV": 0.08}]}, "(+2/0)": {"r²SCAN's_level_as_percent_of_HSE06's_gap": 45, "G₀W₀'s_level_above_its_valence_band_eV": 2.35, "as_percent_of_its_gap": 42, "steps": [{"from_charge": 2, "to_charge": 1, "G₀W₀'s_level_with_the_atoms_held_eV": 4.71, "r²SCAN's_relaxation_energy_eV": 1.74, "change_in_a_larger_supercell_eV": -0.01}, {"from_charge": 0, "to_charge": 1, "G₀W₀'s_level_with_the_atoms_held_eV": 0.63, "r²SCAN's_relaxation_energy_eV": 0.99, "change_in_a_larger_supercell_eV": 0.11}]}}}}, "HSE06": {"method": {"name": "HSE06 supercell at one k-point, with the atoms relaxed from where r²SCAN left them after a search in PBEsol, and also from where the other hybrid did, and corrected for its size, with r²SCAN's changes of energy in a larger supercell of 120 atoms", "program": "Our DFT code, after the semilocal runs in VASP 6.6.1, with our own scripts for the search, the relaxations and the size correction", "known_error": "As it's run here, against 9 measured levels of interstitials (all in Si or Ge), this method was 0.13 eV off on average, or 12% of the gap (28% at worst), where guessing mid-gap is 26% off. Any that it didn't find in the gap (2) count as at its edge. That missed our pass mark, since it lacked over a fifth of the levels. It gave no value for 1 more. As it's run here, against 33 measured levels of 4d and 5d metals on a site (21 in Si or Ge), this method was 0.12 eV off on average, or 10% of the gap (32% at worst), and mostly too high, where guessing mid-gap is 26% off. Any that it didn't find in the gap (6) count as at its edge. That passed our mark. The tests of the method as it's run here weren't blind: the calculation, and our rules for which values count, were refined after results on those cases had been seen, though nothing was fitted to them."}, "values": {"host_band_gap_eV": 5.23, "stable_charges": null, "transition_levels": [{"charges": "+4/+2", "above_valence_band_eV": 1.54, "below_conduction_band_eV": 3.69}, {"charges": "+2/0", "above_valence_band_eV": 2.42, "below_conduction_band_eV": 2.81}, {"charges": "0/-2", "above_valence_band_eV": null, "below_conduction_band_eV": null}]}}, "DD-RSH-CAM": {"method": {"name": "DD-RSH-CAM supercell at one k-point, with the atoms relaxed from where r²SCAN left them after a search in PBEsol, and corrected for its size, with r²SCAN's changes of energy in a larger supercell of 120 atoms", "program": "Our DFT code, after the semilocal runs in VASP 6.6.1, with our own scripts for the search, the relaxations and the size correction", "known_error": "As it's run here, against 9 measured levels of interstitials (all in Si or Ge), this method was 0.23 eV off on average, or 20% of the gap (54% at worst), and mostly too high, where guessing mid-gap is 26% off. Any that it didn't find in the gap (2) count as at its edge. That missed our pass mark, since it lacked over a fifth of the levels. It gave no value for 1 more. As it's run here, against 31 measured levels of 4d and 5d metals on a site (21 in Si or Ge), this method was 0.17 eV off on average, or 13% of the gap (32% at worst), and mostly too high, where guessing mid-gap is 25% off. Any that it didn't find in the gap (6) count as at its edge. That passed our mark. It gave no value for 2 more. The tests of the method as it's run here weren't blind: the calculation, and our rules for which values count, were refined after results on those cases had been seen, though nothing was fitted to them."}, "values": {"host_band_gap_eV": 6.23, "stable_charges": null, "transition_levels": [{"charges": "+4/+2", "above_valence_band_eV": 2.08, "below_conduction_band_eV": 4.15}, {"charges": "+2/0", "above_valence_band_eV": 3.08, "below_conduction_band_eV": 3.15}, {"charges": "0/-2", "above_valence_band_eV": null, "below_conduction_band_eV": null}]}}}, "agreement": "This defect has no settled list of stable charges in r²SCAN, HSE06 or DD-RSH-CAM, so the functionals aren't compared on those, or on whether it has donor or acceptor levels. Of the levels that can be compared, (+4/+2) differs most: r²SCAN, HSE06 and DD-RSH-CAM put it 31%, 29% and 33% of the way up their gaps, and differ by 4% of the gap. Levels that aren't settled in r²SCAN, HSE06 and DD-RSH-CAM are left out of this comparison, and may differ more. These results aren't independent: the hybrids start from r²SCAN's structures and spins, or from each other's, and try no other charge, and r²SCAN takes HSE06's band edges.", "formation_energy_from_the_elements_in_mid_gap": {"about": "The guest comes from its element at 0 K, and any atom that it replaces returns to its own, so no compound limits their chemical potentials. The Fermi level is in the middle of HSE06's gap, and each method has its own lowest charge there. The elements have r²SCAN's structures and magnetic orders in each method, but for weak moments and moves worth under 0.05 eV, and any change that r²SCAN found in a larger supercell is added in each. Unless it's noted otherwise, the r²SCAN and rev-vdW-DF2 values are VASP's, shifted by our DFT code's difference from it on single points in r²SCAN. The HSE06 value comes from the same code and supercells as its levels, with no dispersion forces. The rev-vdW-DF2 value comes from single points in VASP on r²SCAN's structures and spins, at each charge within 0.5 eV of the lowest in r²SCAN. HSE06's and rev-vdW-DF2's formation energies haven't been checked against measurements.", "r²SCAN": {"program": "VASP, shifted towards our DFT code", "charge": 0, "energy_eV": 3.89}, "HSE06": {"no_value": "It isn't settled in this method."}, "rev-vdW-DF2": {"program": "VASP, shifted towards our DFT code", "charge": 0, "energy_eV": 3.88}, "agreement": {"on_the_sign": "they agree", "spread_eV": 0.01, "spread_as_percent_of_the_mean_size": 0}}, "explaining_quantities": {"about": "These are for the first supercell, and the charges that came out stable, except those whose energy is only an estimate. Each functional relaxes from the last one's structure, and stops once it's predicted to gain under 8 meV more (16 in r²SCAN, after its first step), so distances may be a few hundredths of an Å off its own minimum, or still the last one's. One k-point can split bonds that should be equal, by as much as 6% for a soft centre in a narrow gap, and so a splitting of that size doesn't show a real distortion. A guest's move off its site may be false too. Orbitals are Kohn–Sham ones at the supercell's one k-point, which misses the band edges, and count from that functional's own valence-band top with no correction for the cell's charge, so they aren't transition levels. The nearest atoms needn't all be bonded.", "host_band_edges_on_r²SCAN's_structure_with_the_mean_potentials_aligned": {"r²SCAN": {"valence_band_top_eV": 0.0, "conduction_band_bottom_eV": 4.24}, "HSE06": {"valence_band_top_eV": -0.69, "conduction_band_bottom_eV": 4.59}}, "host_static_permittivity_in_r²SCAN_principal_values": [26.0, 26.0, 26.7], "r²SCAN": {"moments_and_shares": "within VASP's atomic spheres", "by_charge": {"+4": {"is_settled": false, "nearest_atoms_Å": {"O": [2.08, 2.08, 2.09, 2.09, 2.09, 2.09]}, "largest_move_of_a_host_atom_Å": 0.4, "the_cell's_moment_μB": 0, "highest_filled_orbital": {"eV": -0.12, "percent_on_the_guest": 0}, "lowest_empty_orbital": {"eV": 2.37, "percent_on_the_guest": 51}}, "+2": {"is_settled": false, "nearest_atoms_Å": {"O": [2.01, 2.03, 2.03, 2.11]}, "largest_move_of_a_host_atom_Å": 1.0, "the_cell's_moment_μB": 0, "highest_filled_orbital": {"eV": 0.32, "percent_on_the_guest": 43}, "lowest_empty_orbital": {"eV": 3.56, "percent_on_the_guest": 54}}, "0": {"is_settled": false, "nearest_atoms_Å": {"O": [2.04, 2.04], "La": [2.62, 2.66]}, "largest_move_of_a_host_atom_Å": 0.99, "the_cell's_moment_μB": 0, "highest_filled_orbital": {"eV": 0.75, "percent_on_the_guest": 59}, "lowest_empty_orbital": {"eV": 4.04, "percent_on_the_guest": 10}}, "-2": {"is_settled": false, "nearest_atoms_Å": {"La": [2.66, 2.67, 2.87, 2.91, 3.3, 3.31], "O": [2.71, 2.76, 2.82, 2.83, 3.11, 3.2]}, "largest_move_of_a_host_atom_Å": 1.34, "the_cell's_moment_μB": 0, "highest_filled_orbital": {"eV": 1.62, "percent_on_the_guest": 42}, "lowest_empty_orbital": {"eV": 4.2, "percent_on_the_guest": 9}}}}, "HSE06": {"moments_and_shares": "Hirshfeld's and Voronoi's, in our DFT code", "by_charge": {"+4": {"is_settled": false, "nearest_atoms_Å": {"O": [2.06, 2.06, 2.06, 2.06, 2.06, 2.06]}, "largest_move_of_a_host_atom_Å": 0.42, "the_cell's_moment_μB": 0, "highest_filled_orbital": {"eV": -0.1, "percent_on_the_guest": 0}, "lowest_empty_orbital": {"eV": 3.85, "percent_on_the_guest": 43}}, "+2": {"is_settled": false, "nearest_atoms_Å": {"O": [2.0, 2.02, 2.02, 2.09]}, "largest_move_of_a_host_atom_Å": 1.02, "the_cell's_moment_μB": 0, "highest_filled_orbital": {"eV": 0.31, "percent_on_the_guest": 35}, "lowest_empty_orbital": {"eV": 4.99, "percent_on_the_guest": 38}}, "0": {"is_settled": false, "nearest_atoms_Å": {"O": [2.03, 2.04], "La": [2.63, 2.66]}, "largest_move_of_a_host_atom_Å": 0.97, "the_cell's_moment_μB": 0, "highest_filled_orbital": {"eV": 0.81, "percent_on_the_guest": 50}, "lowest_empty_orbital": {"eV": 5.0, "percent_on_the_guest": 13}}, "-2": {"is_settled": false, "nearest_atoms_Å": {"La": [2.66, 2.66, 2.86, 2.88, 3.29, 3.29], "O": [2.71, 2.78, 2.82, 2.84, 3.12, 3.19]}, "largest_move_of_a_host_atom_Å": 1.34, "the_cell's_moment_μB": 0, "highest_filled_orbital": {"eV": 2.01, "percent_on_the_guest": 40}, "lowest_empty_orbital": {"eV": 5.13, "percent_on_the_guest": 13}}}}, "DD-RSH-CAM": {"moments_and_shares": "Hirshfeld's and Voronoi's, in our DFT code", "by_charge": {"+4": {"is_settled": false, "nearest_atoms_Å": {"O": [2.05, 2.05, 2.05, 2.05, 2.05, 2.05]}, "largest_move_of_a_host_atom_Å": 0.43, "the_cell's_moment_μB": 0, "highest_filled_orbital": {"eV": -0.12, "percent_on_the_guest": 0}, "lowest_empty_orbital": {"eV": 5.16, "percent_on_the_guest": 42}}, "+2": {"is_settled": false, "nearest_atoms_Å": {"O": [2.0, 2.01, 2.01, 2.07]}, "largest_move_of_a_host_atom_Å": 1.03, "the_cell's_moment_μB": 0, "highest_filled_orbital": {"eV": 0.22, "percent_on_the_guest": 32}, "lowest_empty_orbital": {"eV": 6.19, "percent_on_the_guest": 15}}, "0": {"is_settled": false, "nearest_atoms_Å": {"O": [2.03, 2.03], "La": [2.63, 2.66]}, "largest_move_of_a_host_atom_Å": 0.94, "the_cell's_moment_μB": 0, "highest_filled_orbital": {"eV": 0.98, "percent_on_the_guest": 55}, "lowest_empty_orbital": {"eV": 6.02, "percent_on_the_guest": 13}}, "-2": {"is_settled": false, "nearest_atoms_Å": {"La": [2.67, 2.68, 2.87, 2.89, 3.29, 3.29], "O": [2.71, 2.8, 2.83, 2.85, 3.12, 3.19]}, "largest_move_of_a_host_atom_Å": 1.36, "the_cell's_moment_μB": 0, "highest_filled_orbital": {"eV": 2.42, "percent_on_the_guest": 43}, "lowest_empty_orbital": {"eV": 6.14, "percent_on_the_guest": 12}}}}}, "structure": {"host": {"relaxed_in": "r²SCAN", "relaxed_by": "our DFT code", "cell": {"a": 3.935, "c": 6.127}, "sites": [["La", "2d", "1/3", "2/3", 0.2462], ["O", "1a", 0, 0, 0], ["O", "2d", "1/3", "2/3", 0.6461]], "starting_structure": "a calculated one from the Materials Project"}, "defect_in_r²SCAN": {"supercell_vectors_Å": [[7.871, 0.0, -6.127], [-3.935, 6.816, -6.127], [3.935, 6.816, 6.127]], "the_16_nearest_atoms_from_the_guest_by_charge_Å": {"+4, not settled": [["O", -1.62, -0.95, 0.9], ["O", 0.01, -1.88, -0.89], ["O", 1.64, -0.94, 0.89], ["O", 0.0, 1.89, 0.88], ["O", -1.64, 0.94, -0.89], ["O", 1.63, 0.95, -0.89], ["La", 0.0, 2.42, -1.89], ["La", -2.09, 1.21, 1.91], ["La", 2.09, -1.2, -1.91], ["La", -2.09, -1.2, -1.92], ["La", 2.09, 1.21, 1.91], ["La", 0.01, -2.42, 1.92], ["O", 0.0, 0.01, -3.38], ["O", 0.02, 0.01, 3.39], ["O", -3.86, -2.24, -0.9], ["O", 0.02, -4.47, 0.89]], "+2, not settled": [["O", -2.0, 0.15, -0.11], ["O", 1.99, 0.3, -0.23], ["O", 0.02, 1.21, 1.64], ["O", -0.01, -0.75, -1.97], ["La", 0.14, 1.93, -1.72], ["La", -2.0, -2.14, -0.89], ["La", 2.04, -2.07, -0.98], ["La", -2.03, 0.2, 2.34], ["La", 2.1, 0.23, 2.31], ["O", 2.05, -2.0, 1.44], ["O", 0.05, -3.21, -0.3], ["O", -1.95, -2.09, 1.63], ["O", 0.12, 3.68, -0.29], ["La", 0.09, -3.13, 2.16], ["O", 0.12, -0.98, 3.78], ["O", -2.0, 2.63, -2.41]], "0, not settled": [["O", 0.04, -1.08, 1.74], ["O", 0.0, 1.01, -1.77], ["La", 0.1, -1.55, -2.11], ["La", 0.0, 1.35, 2.3], ["O", 1.85, 2.25, 1.05], ["O", -1.76, -2.41, -0.84], ["O", -1.88, 2.26, 1.07], ["O", 1.92, -2.41, -0.84], ["La", -2.02, 2.22, -1.41], ["La", 1.97, 2.26, -1.42], ["La", -1.89, -2.39, 1.64], ["La", 2.06, -2.34, 1.62], ["O", -2.23, -0.26, -3.09], ["O", 2.28, -0.27, -3.11], ["O", -2.19, 0.07, 3.31], ["O", 2.24, 0.08, 3.28]], "-2, not settled": [["La", 0.57, -1.67, 1.98], ["La", -1.62, -0.47, -2.07], ["O", -1.68, 1.79, -1.16], ["O", -1.6, -0.51, 2.19], ["O", 2.59, -0.48, 1.01], ["O", 0.55, -1.69, -2.21], ["La", -1.58, 1.8, 1.58], ["La", 2.44, -0.37, -1.54], ["O", 0.28, 2.99, 0.83], ["O", 2.41, 1.93, -0.85], ["La", 0.36, 2.88, -1.57], ["La", 2.3, 1.84, 1.51], ["O", 0.72, 0.88, 3.21], ["O", 0.47, 1.01, -3.27], ["O", -3.33, -1.51, -0.86], ["O", 0.55, -3.68, 0.8]]}}}, "notes": {"on all the methods": ["Charges from +4 to −2 were calculated, in a supercell of 60 atoms whose images lie 10.0 Å apart. There, at one mean-value k-point, away from Γ, VASP relaxed 129 defect structures with PBEsol, and then, with r²SCAN, the best at each charge that the defect held. A relaxation stops, often at its first step in the second functional, once it is predicted to gain under 4 meV more in the first or 8 meV in the second (16 after its first step), and that gain is counted. One that runs out of steps may have up to 50 meV left. The size correction (after Kumagai and Oba) uses a static permittivity of 26 to 27 by axis. Of the structures in PBEsol, 84 began from random places, at charges of +4, +3, +2, +1, 0, −1 and −2, and one of these came to no usable end. Where PBEsol left other forms near the best there, the lowest few were relaxed in r²SCAN too. Last, 16 in PBEsol began from the best structure of a nearby charge. That stage, with its finds carried to nearby charges, lowered the first supercell's own state by 0.98 eV at 0 and 0.29 eV at −2.", "No charge more positive than +4 was calculated, though it may reach one, so a level may be missing, and the formation energy too high.", "Only its likeliest places and some random ones were calculated, so a lower one may have been missed.", "A guest that takes a host atom's site, and leaves that atom between the others, can count as this defect too, but the search often misses such forms. The values aren't compared with those of the two as separate defects, which may cost less.", "Only the nearest neighbours are listed, so longer bonds may be left out.", "Every value leaves out spin–orbit coupling, which in r²SCAN hardly changes the host's gap. It is strong in the 5d shell of Pt, so any level or spin that involves that shell is less sure.", "The host was relaxed with its symmetry kept. On a coarser k-mesh that both codes took, VASP's gap with the supercell's PAW files differs from our DFT code's in HSE06 by +0.012 eV (+0.2%), and in DD-RSH-CAM by +0.013 eV (+0.2%).", "DD-RSH-CAM's share of exact exchange comes from the electronic permittivity in r²SCAN, and wasn't made self-consistent. Fitted to the screening in the random-phase approximation on r²SCAN's bands, its inverse range is 1.44 Å⁻¹.", "The search can still miss a lower structure. In 91 settled defects of a random sample, twelve further random starting structures at each charge that they held lowered the least energy at some Fermi level by over 0.1 eV in 11, in r²SCAN's first supercell. The median of those falls was 0.4 eV (17% of the gap), and the largest 1.9 eV. Counting unstable charges too, 27 of 424 states fell by over 0.1 eV. This record's values include no such further random structures.", "At a charge of −2, the stage with random starts replaced the search's earlier state, for a gain of under 0.5 eV. That earlier state didn't go on to any larger supercell or hybrid, where it could be the lower. ", "To scale any error here, 0.1 eV is 1.9% of this crystal's gap in HSE06. The tests and other runs of ours that the methods' notes cite mostly used earlier builds of the programs."], "on r²SCAN": ["Aligned by the mean electrostatic potential, HSE06's valence-band top lies 0.69 eV below r²SCAN's, and its conduction-band bottom 0.35 eV above r²SCAN's, whose gap is 4.24 eV with the supercell's settings. Unless it is said below, a deep level stays put while those edges move, so its depth changes by that edge's shift.", "With r²SCAN, VASP also relaxed the states that are stable or nearly so in a larger supercell, of 120 atoms whose images lie 13.6 Å apart, and corrected them likewise. That changed their energies by −0.24 eV at +4, −0.18 eV at +3, −0.10 eV at +2, −0.12 eV at +1, −0.01 eV at 0, +0.10 eV at −1 and −0.02 eV at −2. The results include those changes, while the structures and the relaxation that follows a capture are the first cell's. Any other charge takes the change of the nearest one that was repeated. Counting from the valence-band top, the first cell alone gave (+4/+2) at 1.57 eV; (+2/0) at 2.32 eV; (0/−2) at 3.66 eV. Not all of that is settled.", "The level (+4/+2) takes more than one electron at once (negative U), and there the charge +3 lies 0.12 eV higher. The level (+2/0) takes more than one electron at once (negative U), and there the charge +1 lies 0.55 eV higher.", "At a charge of +4, it has 6 O at 2.09 Å. At a charge of +2, it has 4 O at 2.01 to 2.11 Å, and one La atom has moved 1.0 Å away from it. At a charge of 0, it has 2 O at 2.04 Å, and one O atom has moved 1.0 Å away from it. At a charge of −2, it has 4 La at 2.66 to 2.91 Å and 6 O at 2.71 to 3.20 Å, and 2 O atoms have moved 1.3 Å away from it.", "At a charge of +4 the defect can capture an electron from the conduction-band bottom, which frees 3.53 eV. The atoms then move, by 5.0 amu^½ Å in mass-weighted distance, and give 1.63 eV to phonons, so the emission peaks at 1.89 eV. Of that relaxation, 0.37 eV is the correction for the cell's size, mostly for the ions' polarisation beyond it. The motion and its forces are only those within the cell. By the forces that set off that motion, the phonons' mean energy is 55 meV, and so the Huang–Rhys factor is 30. That makes the band 0.70 eV wide at half its height in the cold, and 0.79 eV at 300 K. The two states' parabolas cross 0.55 eV up, which is the classical barrier to capture without light. Any error in HSE06's gap passes into these energies. This capture is at the level (+4/+3), 1.76 eV above the valence-band top and 3.53 eV below the conduction-band bottom. That isn't among the levels above, since the state at a charge of +3 misses being stable by 0.12 eV where it comes nearest. In that state, with one unpaired electron and 89% of the atoms' spin on one Pt and two O, it has 6 O at 2.10 to 2.43 Å. Stiff modes rule the phonons' mean energy, so the Huang–Rhys factor is a lower bound. This isn't the light of a transition within Pt's own d or f shells, which wasn't calculated. In our tests of an earlier version of this method in GaN, emission peaks were 0.15 to 0.9 eV too low, or 4 to 26% of its gap.", "Where Pt has a partly filled d or f shell, its levels are less sure, since r²SCAN misplaces such a shell. Much of the conduction-band bottom lies on La, whose 4f levels r²SCAN misplaces, so the defect's levels are less sure than usual. At a charge of −2 the search's last stage found a form 0.6 eV lower in PBEsol. It isn't counted, since it moved atoms too far out for this cell, may have distorted the crystal as a whole, or didn't settle in r²SCAN, so such a state isn't ruled out, and the energy and levels at that charge may be off by as much. The search stops at a charge of −2, though the defect may have room for more electrons. So a level may be missing, and the formation energy too high where the Fermi level is high.", "At a charge of −2 a lower form was found that couldn't be counted, so its energy and levels aren't settled.", "These numbers aren't settled, and are only for information. The charges that came out stable are +4, +2, 0 and −2. With the Fermi level at the valence-band top, the formation energy came out at 11.20 eV at a charge of −2. Counted from the valence-band top, the runs put the level (0/−2) at 3.66 eV.", "With the Fermi level less than 1.03 eV above the valence-band top its energy is below zero, so it would form until it had pushed the Fermi level back.", "The size correction reaches 2.2 eV in the first supercell, so the energy at a charge of +4 is less sure. HSE06 often makes so wide a gap too narrow, by a few tenths of an eV or, in the widest, by over 2 eV, so levels may lie further from one edge or both than is given, and one just inside the true gap may be missed. The edges' error also passes into the formation energies of charged states, and of those with a shallow or localised carrier.", "The chemical potentials rest on energies at 0 K in r²SCAN, by our DFT code, of the elements, the host and any competing phases, each relaxed within its symmetry and searched for lower magnetic states in small cells. Those phases were picked from lists of known and predicted crystals by earlier calculations and learned potentials' estimates, so one may have been missed. Unmeasured cells that seem to be only the host with a little of the guest weren't counted."], "on HSE06": ["Our DFT code then relaxed the perfect cell and eight of the defect's structures in HSE06, on the same lattice. The perfect cell's atoms moved by up to 0.01 Å, which gained 0.01 eV, and the defect's structures were given the same moves beforehand. The valence-band top and the gap of 5.23 eV are HSE06's by our DFT code for the crystal's own cell, whose atoms were relaxed likewise, but on a k-mesh and with its symmetry kept. That narrowed the gap by 0.05 eV.", "The study in r²SCAN has these doubts. At a charge of −2 a lower form was found that couldn't be counted, so its energy and levels aren't settled. The hybrid started only from its structures and what those became in the other hybrid, so a level beside a charge of −2 isn't settled here either.", "At each structure's end our DFT code searched for a lower electronic state, with the net spin free. The atoms were held in that search, so it can miss a state that is lower only once they have moved. For the states that count it found none more than 0.03 eV lower.", "At a charge of −1 the defect was also relaxed from the structure and spin that it has in DD-RSH-CAM, which gave the state that counts, whose gain on relaxing is from there.", "With r²SCAN, VASP also relaxed the states that are stable or nearly so in a larger supercell, of 120 atoms whose images lie 13.6 Å apart, and corrected them likewise. That changed their energies by −0.24 eV at +4, −0.18 eV at +3, −0.10 eV at +2, −0.12 eV at +1, −0.01 eV at 0, +0.10 eV at −1 and −0.02 eV at −2. HSE06 wasn't run in that cell, and its energies at those charges are given the same changes. Any other charge takes the change of the nearest one that was repeated.", "As the Fermi level rises through the gap, the defect's charge seems to go from +4 to +2, then 0, then −2. (+4/+2) lies 1.54 eV above the valence-band top and 3.69 eV below the conduction-band bottom. It takes more than one electron at once (negative U), and there the charge +3 lies 0.28 eV higher. (+2/0) lies 2.42 eV above the valence-band top and 2.81 eV below the conduction-band bottom. It takes more than one electron at once (negative U), and there the charge +1 lies 0.68 eV higher. (0/−2) isn't settled, and came out 3.72 eV above the valence-band top and 1.51 eV below the conduction-band bottom. It takes more than one electron at once (negative U), and there the charge −1 lies 0.53 eV higher.", "Counting from the valence-band top, the study from r²SCAN's energies, in HSE06's gap of 5.28 eV on r²SCAN's structure, has (+4/+2) at 1.64 eV; (+2/0) at 2.37 eV; (0/−2) at 3.66 eV. Not all of that study's levels are settled.", "At a charge of +4, it has 6 O at 2.06 Å. At a charge of +2, it has 4 O at 2.00 to 2.09 Å, and one La atom has moved 1.0 Å away from it. At a charge of 0, it has 2 O at 2.03 Å, and 2 O atoms have moved 0.7 to 1.0 Å away from it. At a charge of −2, it has 4 La at 2.66 to 2.88 Å and 6 O at 2.71 to 3.19 Å, and 2 O atoms have moved 1.3 Å away from it.", "The defect's own relaxation in HSE06 gained 0.05 eV at +4, 0.03 eV at +3, 0.02 eV at +2, 0.02 eV at +1, 0.02 eV at 0, 0.01 eV at −1 and 0.03 eV at −2.", "The following capture's numbers are only for information, and aren't settled, since one of its two states isn't counted as stable. At a charge of +4 the defect can capture an electron from the conduction-band bottom, which frees 3.41 eV. The atoms then move, by 5.2 amu^½ Å in mass-weighted distance, and give 1.81 eV to phonons, so the emission peaks at 1.60 eV. Of that relaxation, 0.36 eV is the correction for the cell's size, mostly for the ions' polarisation beyond it. The motion and its forces are only those within the cell. By the forces that set off that motion, the phonons' mean energy is 59 meV, and so the Huang–Rhys factor is 31. That makes the band 0.77 eV wide at half its height in the cold, and 0.85 eV at 300 K. The two states' parabolas cross 0.35 eV up, which is the classical barrier to capture without light. Any error in HSE06's gap passes into these energies. This capture is at the level (+4/+3), 1.82 eV above the valence-band top and 3.41 eV below the conduction-band bottom. That isn't among the levels above, since the state at a charge of +3 misses being stable by 0.28 eV where it comes nearest. In that state, with one unpaired electron and 90% of the atoms' spin on one Pt and two O, it has 6 O at 2.08 to 2.42 Å.", "Where Pt has a partly filled d or f shell, its levels are less sure, since its starting structures and spins come from semilocal functionals, and a hybrid too can misplace such a shell. Much of the conduction-band bottom lies on La, whose 4f levels r²SCAN misplaces, so the defect's levels are less sure than usual. At a charge of −2 the search's last stage found a form 0.6 eV lower in PBEsol. It isn't counted, since it moved atoms too far out for this cell, may have distorted the crystal as a whole, or didn't settle in r²SCAN, so such a state isn't ruled out, and the energy and levels at that charge may be off by as much. The search stops at a charge of −2, though the defect may have room for more electrons. So a level may be missing where the Fermi level is high.", "HSE06 often makes so wide a gap too narrow, by a few tenths of an eV or, in the widest, by over 2 eV, so levels may lie further from one edge or both than is given, and one just inside the true gap may be missed."], "on DD-RSH-CAM": ["Our DFT code then relaxed the perfect cell and seven of the defect's structures in DD-RSH-CAM, on the same lattice. The perfect cell's atoms moved by up to 0.01 Å, which gained 0.03 eV, and the defect's structures were given the same moves beforehand. The valence-band top and the gap of 6.23 eV are DD-RSH-CAM's by our DFT code for the crystal's own cell, whose atoms were relaxed likewise, but on a k-mesh and with its symmetry kept. That narrowed the gap by 0.07 eV. DD-RSH-CAM's share of exact exchange falls from 100% at short range to 22% at long range, which is the inverse of the crystal's electronic permittivity, and is half way between at 0.3 Å.", "The study in r²SCAN has these doubts. At a charge of −2 a lower form was found that couldn't be counted, so its energy and levels aren't settled. The hybrid started only from its structures, so a level beside a charge of −2 isn't settled here either.", "At each structure's end our DFT code searched for a lower electronic state, with the net spin free. The atoms were held in that search, so it can miss a state that is lower only once they have moved. For the states that count it found none more than 0.03 eV lower.", "With r²SCAN, VASP also relaxed the states that are stable or nearly so in a larger supercell, of 120 atoms whose images lie 13.6 Å apart, and corrected them likewise. That changed their energies by −0.24 eV at +4, −0.18 eV at +3, −0.10 eV at +2, −0.12 eV at +1, −0.01 eV at 0, +0.10 eV at −1 and −0.02 eV at −2. DD-RSH-CAM wasn't run in that cell, and its energies at those charges are given the same changes. Any other charge takes the change of the nearest one that was repeated.", "As the Fermi level rises through the gap, the defect's charge seems to go from +4 to +2, then 0, then −2. (+4/+2) lies 2.08 eV above the valence-band top and 4.15 eV below the conduction-band bottom. It takes more than one electron at once (negative U), and there the charge +3 lies 0.29 eV higher. (+2/0) lies 3.08 eV above the valence-band top and 3.15 eV below the conduction-band bottom. It takes more than one electron at once (negative U), and there the charge +1 lies 0.71 eV higher. (0/−2) isn't settled, and came out 4.46 eV above the valence-band top and 1.78 eV below the conduction-band bottom. It takes more than one electron at once (negative U), and there the charge −1 lies 0.43 eV higher.", "Counting from the valence-band top, the study from r²SCAN's energies, in HSE06's gap of 5.3 eV, has (+4/+2) at 1.64 eV; (+2/0) at 2.37 eV; (0/−2) at 3.66 eV. That puts (+4/+2) 3.65 eV, (+2/0) 2.92 eV and (0/−2) 1.63 eV below HSE06's conduction-band bottom. Not all of that study's levels are settled.", "At a charge of +4, it has 6 O at 2.05 Å. At a charge of +2, it has 4 O at 2.00 to 2.07 Å, and one La atom has moved 1.0 Å away from it. At a charge of 0, it has 2 O at 2.03 Å, and 2 O atoms have moved 0.8 to 0.9 Å away from it. At a charge of −2, it has 4 La at 2.67 to 2.89 Å and 6 O at 2.71 to 3.19 Å, and 2 O atoms have moved 1.3 to 1.4 Å away from it.", "The defect's own relaxation in DD-RSH-CAM gained 0.10 eV at +4, 0.06 eV at +3, 0.06 eV at +2, 0.03 eV at +1, 0.04 eV at 0, 0.24 eV at −1 and 0.06 eV at −2.", "The following capture's numbers are only for information, and aren't settled, since one of its two states isn't counted as stable. At a charge of +4 the defect can capture an electron from the conduction-band bottom, which frees 3.87 eV. The atoms then move, by 5.2 amu^½ Å in mass-weighted distance, and give 1.97 eV to phonons, so the emission peaks at 1.90 eV. Of that relaxation, 0.40 eV is the correction for the cell's size, mostly for the ions' polarisation beyond it. The motion and its forces are only those within the cell. By the forces that set off that motion, the phonons' mean energy is 59 meV, and so the Huang–Rhys factor is 33. That makes the band 0.80 eV wide at half its height in the cold, and 0.89 eV at 300 K. The two states' parabolas cross 0.46 eV up, which is the classical barrier to capture without light. Any error in DD-RSH-CAM's gap passes into these energies. This capture is at the level (+4/+3), 2.37 eV above the valence-band top and 3.87 eV below the conduction-band bottom. That isn't among the levels above, since the state at a charge of +3 misses being stable by 0.29 eV where it comes nearest. In that state, with one unpaired electron and 91% of the atoms' spin on one Pt and two O, it has 6 O at 2.06 to 2.41 Å.", "Where Pt has a partly filled d or f shell, its levels are less sure, since its starting structures and spins come from semilocal functionals, and a hybrid too can misplace such a shell. Much of the conduction-band bottom lies on La, whose 4f levels r²SCAN misplaces, so the defect's levels are less sure than usual. At a charge of −2 the search's last stage found a form 0.6 eV lower in PBEsol. It isn't counted, since it moved atoms too far out for this cell, may have distorted the crystal as a whole, or didn't settle in r²SCAN, so such a state isn't ruled out, and the energy and levels at that charge may be off by as much. The search stops at a charge of −2, though the defect may have room for more electrons. So a level may be missing where the Fermi level is high.", "In our tests on oxides of Zn, Cd or main-group metals, DD-RSH-CAM's gap was usually wider than the measured one, in nine of them by 0.7 eV on average. So this gap may be too wide, and levels may lie nearer one edge or both than is given."]}, "run_times": ["HSE06 single point, with a search for lower states, in our DFT code, 2 runs (60 to 61 atoms): 315 to 2,086 s each on 8 vCPUs (AMD EPYC).", "HSE06 relaxation, with a search for lower states, in our DFT code, 10 runs (60 to 61 atoms): 194 to 2,749 s each on 8 vCPUs (AMD EPYC, Intel Xeon).", "HSE06 band edges of the host in our DFT code (5 atoms): 12 s on 16 vCPUs (AMD EPYC).", "HSE06 relaxation of the host's own cell in our DFT code (5 atoms): 23 s on 8 vCPUs (AMD EPYC).", "HSE06 band edges of the host in our DFT code (5 atoms): 26 s on 8 vCPUs (AMD EPYC).", "DD-RSH-CAM single point, with a search for lower states, in our DFT code, 2 runs (60 to 61 atoms): 382 to 4,312 s each on 8 vCPUs (AMD EPYC).", "DD-RSH-CAM relaxation, with a search for lower states, in our DFT code, 10 runs (60 to 61 atoms): 399 to 3,538 s each on 8 vCPUs (AMD EPYC, Intel Xeon).", "DD-RSH-CAM band edges of the host in our DFT code (5 atoms): 14 s on 16 vCPUs (AMD EPYC).", "DD-RSH-CAM relaxation of the host's own cell in our DFT code (5 atoms): 40 s on 8 vCPUs (Intel Xeon).", "DD-RSH-CAM band edges of the host in our DFT code (5 atoms): 98 s on 8 vCPUs (Intel Xeon).", "HSE06 single point of a reference in our DFT code (1 atoms): 17 s on 8 vCPUs (AMD EPYC).", "r²SCAN single point, with a search for lower states, in our DFT code, 5 runs (60 to 61 atoms): 45 to 227 s each on 8 vCPUs (AMD EPYC, Intel Xeon).", "r²SCAN single point of a reference in our DFT code (1 atoms): 3 s on 8 vCPUs (AMD EPYC).", "G₀W₀ of the host in our DFT code (5 atoms): 22 s on 16 vCPUs (AMD EPYC).", "G₀W₀ of a doped supercell in our DFT code, 4 runs (61 atoms): 80 to 225 s each on 16 vCPUs (AMD EPYC)."]}